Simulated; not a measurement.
{"formula": "Ho2Mn12P7", "space_group": "P-6", "property": "relaxed structure and formation energy", "method": {"name": "r²SCAN", "program": "our DFT code", "known_error": "On magnetic metals in our tests, it missed measured formation enthalpies by 0.08 eV per atom and volumes by 2% on average. Its competing phases and elements may have used any of our builds. Put on one zero, their energies agreed within 0.13 meV per atom in nine of ten, but about one magnetic run in fifty ended in another state."}, "notes": ["A learned potential took the relaxation's first steps, and DFT finished it. No distortion of lower symmetry was looked for, except any that an order of spins or orbitals brings, so the crystal may be unstable against one.", "The hull is built from a list of measured and predicted phases of these elements, in the same method. Most of those were relaxed by a learned potential and then loosely by DFT, which in a few left the potential's cell as it was.", "The states at the Fermi level are averaged over about 0.1 eV.", "A label such as Ho1 counts that element's sites, in the structure's order.", "Our list of phases has no other structure of this formula, so none was compared.", "Ho is calculated as trivalent, with its 4f electrons held in the core, so their moment and levels are left out. Its PAW file is pslibrary's, regenerated with an added f projector that was set by agreement with VASP.", "Holding 4f in the core leaves false steps in formation energy from one lanthanide to the next. The energy above the hull mostly cancels these steps. A frozen 4f shell overstates the lanthanides' contraction.", "r²SCAN can give a metal moments that are too large, or that the real one lacks, and can choose the wrong order.", "r²SCAN's large moments on Mn made several metals' volumes over 5% too large in our tests."], "caution": "Some of these results are doubtful; see the notes after them.", "values": {"formation_energy_eV_per_atom": -0.769, "energy_above_hull_meV_per_atom": 0, "band_gap_eV": 0.0, "states_at_fermi_level_per_eV_per_atom": 0.54, "unenhanced_sommerfeld_coefficient_mJ_per_K2_per_mol_of_atoms": 1.27, "density_g_per_cm3": 6.81, "volume_Å3_per_atom": 13.99, "magnetic_order_without_4f_moments": "antiferromagnetic", "kind_of_order_is_decided_in_this_method": true, "net_moment_without_4f_moments_μB_per_formula_unit": 0.0, "dimensions_of_bonding": 3, "is_polar": false, "nearest_neighbours_Å": {"Mn–P": 2.3, "Ho–P": 2.86}, "neighbours": {"Ho1 and Ho2": "6 P at 2.86 to 2.87 Å, 12 Mn at 3.13 to 3.65 Å and 2 Ho at 3.66 Å [HoP₆ trigonal prism]", "Mn1 and Mn3": "4 P at 2.37 to 2.42 Å, 5 Mn at 2.65 to 2.88 Å and 3 Ho at 3.13 to 3.31 Å [MnP₄ tetrahedron, angles 99 to 114°]", "Mn2": "4 P (1 at 2.30, 2 at 2.40 and 1 at 2.42 Å), 7 Mn at 2.65 to 2.82 Å and 1 Ho at 3.27 Å [MnP₄ tetrahedron, angles 98 to 117°]", "Mn4": "5 P (1 at 2.53, 2 at 2.58 and 2 at 2.65 Å) and 7 Mn at 2.78 to 2.88 Å", "P1": "9 Mn (3 at 2.30 and 6 at 2.65 Å)", "P2": "7 Mn at 2.37 to 2.58 Å and 2 Ho at 2.87 Å", "P3": "7 Mn at 2.39 to 2.53 Å and 2 Ho at 2.86 Å"}, "lowest_mixture_of_other_formulas": [{"formula": "Mn2P", "space_group": "Pnma", "share_of_atoms": 0.714, "formation_energy_eV_per_atom": -0.553, "structure_is_by_analogy": true}, {"formula": "HoP", "space_group": "Fm-3m", "share_of_atoms": 0.191, "formation_energy_eV_per_atom": -1.876, "structure_is_from": "the Materials Project"}, {"formula": "Mn", "share_of_atoms": 0.095}], "energy_above_that_mixture_meV_per_atom": -16}, "structure": {"cell": {"a": 9.625, "c": 3.663}, "sites": [["Ho", "1a", 0, 0, 0], ["Ho", "1d", "1/3", "2/3", 0.5], ["Mn", "3j", 0.0987, 0.3821, 0], ["Mn", "3j", 0.3915, 0.2179, 0], ["Mn", "3k", 0.0514, 0.7648, 0.5], ["Mn", "3k", 0.5352, 0.1043, 0.5], ["P", "1e", "2/3", "1/3", 0], ["P", "3j", 0.0838, 0.6209, 0], ["P", "3k", 0.2478, 0.0444, 0.5]], "relaxed_in": "r²SCAN", "before_relaxation": {"source": "a calculated one from the Materials Project", "space_group": "P-6", "cell": {"a": 9.293, "c": 3.591}, "sites": [["Ho", "1a", 0, 0, 0], ["Ho", "1d", "1/3", "2/3", 0.5], ["Mn", "3j", 0.093, 0.3834, 0], ["Mn", "3j", 0.3898, 0.2119, 0], ["Mn", "3k", 0.0552, 0.7683, 0.5], ["Mn", "3k", 0.5442, 0.108, 0.5], ["P", "1e", "2/3", "1/3", 0], ["P", "3j", 0.0774, 0.6245, 0], ["P", "3k", 0.2574, 0.049, 0.5]]}}, "notes_on_the_results": {"notes": ["Through its 6 P, each Ho shares faces with 2 Ho, edges with 12 Mn, and corners with 18 Mn. Through their 4 P, Mn1 and Mn3 each share edges with 3 Ho and 5 Mn, and corners with 2 Ho and 14 Mn (Mn–P–Mn 99 to 141°). Through its 4 P, Mn2 shares edges with 1 Ho and 7 Mn, and corners with 4 Ho and 12 Mn (Mn–P–Mn 100 to 141°). Through its 5 P, Mn4 shares edges with 1 Ho and 11 Mn, and corners with 4 Ho and 12 Mn (Mn–P–Mn 111 to 138°).", "The formation energy is relative to hcp Ho (taken without spin, though weak 5d moments would lower that metal by about 20 meV per atom in r²SCAN with 4f frozen), antiferromagnetic δ-Mn (lower in r²SCAN than its usual form) and black P (measured enthalpies usually start from red P or else from white P, which lies higher).", "The Mn₂P in the mixture lies 18 meV per atom below a measured form, which is in space group P-62m (COD 1539073).", "The relaxed crystal is itself among the listed phases, one from the Materials Project, and the Materials Project or the COD lists a sample in its space group.", "A non-collinear magnetic order, of which none was calculated, is likely to be lower.", "In its magnetic order, a distortion strains the crystal by up to 0.3% and shifts atoms by up to 0.04 Å, which is averaged out in the structure that is given."]}, "run_times": {"relaxation_and_ground_state": ["The learned potential PET-OMat, first guess at the structure, which DFT may not use (21 atoms): 10 s on 4 vCPUs (AMD EPYC).", "Our DFT code, r²SCAN single point (21 atoms, 63 k-points, spin-polarised): 54 s on 4 vCPUs (AMD EPYC).", "Our DFT code, r²SCAN single point, 105 runs (spin-polarised): from 13 s to 3.1 min (both of those: 21 atoms, 176 k-points, light settings) on 16 vCPUs (AMD EPYC), summing to 67 min.", "Our DFT code, r²SCAN relaxation, 7 runs (spin-polarised): from 25 s (21 atoms, 160 k-points, 2 steps) to 3.9 min (42 atoms, 84 k-points, 6 steps) on 16 vCPUs (AMD EPYC), summing to 8.5 min.", "Our DFT code, r²SCAN single point with band energies (42 atoms, 160 k-points, bands at 140 k-points, spin-polarised): 4.9 min on 16 vCPUs (AMD EPYC).", "Together these used 22 vCPU-hours."]}}